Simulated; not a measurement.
{"formula": "Tl2PbGeBr6", "space_group": "P2_1/c", "property": "Bader charges", "method": {"name": "r²SCAN+rVV10, with Bader's analysis of the density", "program": "our DFT code", "known_error": "In our tests on over 100 crystals, our DFT code's and VASP's mean charges of an element differed by 0.01 e in the median, and by about 0.3 e at most, in perchlorates, where our DFT code's match a calculation with all the electrons."}, "notes": ["A Bader charge is not an oxidation state: in a salt it's usually smaller, and in an alloy it also counts how the atoms share the space.", "Our own script averages the atoms' charges, and gives any maximum of the density on a bond between two like atoms of a non-metal or metalloid to those atoms.", "The values leave out spin–orbit coupling.", "The remaining notes are on the crystal's structure and ground state.", "Without spin–orbit coupling, the gap in r²SCAN+rVV10 of a compound of Pb, Bi or Po can be far wider than the real one, as it is in PbTe and Bi₂Te₃.", "With spin–orbit coupling a gap in r²SCAN+rVV10 is usually too narrow, so it needn't be nearer the real one than the gap without."], "values": {"mean_charges_e": {"Tl": 0.7, "Pb": 1.18, "Ge": 1.02, "Br": -0.6}, "mean_basin_volumes_Å3": {"Tl": 31.2, "Pb": 24.7, "Ge": 17.4, "Br": 36.8}}, "structure": {"cell": {"a": 7.219, "b": 8.191, "c": 13.165, "beta": 123.28}, "sites": [["Tl", "4e", 0.2986, 0.0978, 0.7525], ["Pb", "2a", 0, 0, 0], ["Ge", "2d", 0.5, 0, 0.5], ["Br", "4e", 0.1438, 0.0252, 0.26], ["Br", "4e", 0.2275, 0.6746, 0.051], ["Br", "4e", 0.3953, 0.197, 0.0535]], "relaxed_in": "r²SCAN+rVV10", "starting_structure": "a calculated one from the Alexandria database"}, "ground_state": {"method": "r²SCAN+rVV10", "program": "our DFT code", "energy_above_hull_meV_per_atom": 31, "magnetic_order": "none"}, "run_times": {"this_property": ["Our DFT code, r²SCAN+rVV10 single point with Bader charges (20 atoms, 60 k-points): 38 s on 16 vCPUs (Intel Xeon)."]}}